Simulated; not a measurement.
{"film": "hydrogenated amorphous silicon carbonitride (SiCN:H) with 21% H", "guest": "Sn", "method": "Plane-wave PAW DFT in our DFT code, at Γ, in fixed periodic cells with one added atom of the guest. Many starts were proposed by a learned potential, and r²SCAN found every structure here, with a cutoff of 330 eV, coarse grids and a held total spin. Energies are single points at those structures, with a free spin and the program's search for lower electronic states, in r²SCAN, r²SCAN+rVV10 and PBEsol at 570 eV, and in HSE06 and DD-PBE0 at 510 eV. (The cutoffs are smooth, and the program's warnings quote their upper ends, 10% higher.) Another method may prefer another site, spin or path than r²SCAN's. DD-PBE0 is PBE0 with 1/ε∞ of exact exchange, here 0.23. A full shell with a wide gap was tested for a magnetic state only in r²SCAN. There is no spin–orbit coupling, and no thermal or zero-point term. A cell's highest filled and lowest empty Kohn–Sham levels are given where they lie at the guest, shifted for its images, which can put them outside the gap.", "cells": "The film is modelled by 5 periodic cells, with no surface, which were chosen from 12 for a low energy and a wide gap. Each was built from chosen groups, with no dangling bond, by Wooten, Winer and Weaire's bond switching on our own rough springs, at a chosen 2.35 g/cm³, so its chemistry is assumed, and a deposited film has more defects. The learned potential PET-MAD-S 1.6 then relaxed each, with or without a brief anneal, and kept whichever of 60 or more local disturbances lowered it, and r²SCAN+rVV10 relaxed it to zero stress. This record uses 2 of them. Once relaxed, the first has one twofold N.", "check_against_measurements": "We found no measured energy of solution or charge level to check these against. Ten ions' bonds in silica, two silicate glasses and As₂Se₃ were a mean of 3.7% from those in X-ray absorption, and mostly too long, which missed our mark of 3%. The measured ions have compensating charges nearby, which these lack, and six are in a glass of another composition.", "known_errors": "Cells scatter by a median 0.14 eV, and in 10 trials another seed's first search moved the stablest energy by a mean of 0.15 eV (each about 6% of a typical one), and at worst by 0.65 eV. In cells four times as large, 9 energies at charge +1 moved by a mean of 0.02 eV (about 1%), 16 at +2 by 0.10 eV (2%), and 10 at higher charges by 0.25 eV (5%), and at worst by 0.53 eV. About a tenth of charged sites have a potential that is centred away from the guest, and can be further off. VASP's r²SCAN, at the same structures, differed from 21 energies of solution by a mean of 0.04 eV (1.5%). A search twice as hard found a site over 0.1 eV lower for 16 of 81 charges, and ended that much higher for 3. Real films have rarer and deeper sites, and other defects, than a few small cells do, and their density may differ.", "film_alone": {"atoms_in_a_cell": {"Si": 46, "N": 32, "C": 26, "H": 28}, "density_g_per_cm3": 2.51, "r²SCAN_permittivity_at_Γ_as_a_median_of_three_cells": {"static": 7.48, "optical": 4.29}, "gap_at_Γ_eV": {"r²SCAN": 3.16, "r²SCAN+rVV10": 3.14, "PBEsol": 2.68, "HSE06": 3.91, "DD-PBE0": 4.5}, "flaws_summed_over_these_cells": {"N with 2 bonds": 1, "C with 5 bonds": 1, "Si with 5 bonds": 1, "N with 4 bonds": 1}}, "definitions": "An energy of solution is that of moving one atom from its own crystal (white (β) Sn, relaxed in each semilocal method on a dense mesh), or from the vacuum, to the lowest site found in a cell. Any electrons go to or from the middle of that method's gap. A real contact sets another Fermi level, and each eV higher adds the charge × 1 eV, so a negative energy needn't mean that the metal dissolves. A charge is the whole cell's, and needn't be the guest's oxidation state. Its images are corrected by Kumagai and Oba's scheme. Charges from 0 to +4 were tried. A learned potential relaxed over 100 starts in a cell, in its voids and its bonds, and at each charge r²SCAN relaxed the lowest few and some others. The guest replaces no atom, so a slow reaction with the film could end lower. A charge has values only if r²SCAN leaves no loose electron, hole or spin in the film in at least half of the cells, though the film's own bonds may take up or give a pair of electrons. A level under 0 or over the gap lies in a band. Two of the film's atoms count as bonded up to 0.33 Å over their covalent radii's sum, unless both are Si, Ge, B or P and they share two or more N, O or C neighbours. A bond is listed as broken or made only if their distance also changes by over 0.5 Å, and a metal's contacts with metals, Si or Ge aren't listed.", "stablest_charge_at_mid-gap": {"r²SCAN": "0", "r²SCAN+rVV10": "0", "PBEsol": "0", "HSE06": "0", "DD-PBE0": "0"}, "references'_moments_μB": {"the_free_atom": 2.0}, "mean_charge_levels_over_the_valence_edge_eV": {"r²SCAN": {"+4/+2": -0.17, "+2/+1": 0.6, "+1/0": 0.78}, "r²SCAN+rVV10": {"+4/+2": -0.17, "+2/+1": 0.61, "+1/0": 0.77}, "PBEsol": {"+4/+2": -0.11, "+2/0": 0.58}, "HSE06": {"+4/+2": 0.44, "+2/0": 1.23}, "DD-PBE0": {"+4/+2": 0.73, "+2/0": 1.53}}, "methods_agree_on": {"the_stablest_charge": true, "the_sign_from_its_crystal": false, "the_sign_from_the_free_atom": true}, "charges_with_no_value": {"+3": "In r²SCAN a hole lies in the film, or in a new bond between its anions, in most or all of the cells."}, "doubts": ["Some of these results are doubtful; see the notes after them."], "notes_on_the_results": {"doubts": ["No lower charge than the stablest was tried.", "At charge 0 in cell 1, the guest binds to or undoes a flaw of the cell's own (C with 5 bonds, N with 2 bonds), which may hold some of the charge, and may be rarer in a real film.", "At charge 0 in cell 1, a site that was lower only by the film's own settling was passed over.", "At charge 0 in cell 2, the guest binds to or undoes a flaw of the cell's own (N with 4 bonds), which may hold some of the charge, and may be rarer in a real film.", "At charge +1 in cell 1, the guest binds to or undoes a flaw of the cell's own (C with 5 bonds, N with 2 bonds), which may hold some of the charge, and may be rarer in a real film.", "At charge +1 in cell 1, a site that was lower only by the film's own settling was passed over.", "At charge +1 in cell 2, in r²SCAN, r²SCAN+rVV10, PBEsol, HSE06 and DD-PBE0, much of the spin lies in the film, away from the guest.", "At charge +1 in cell 2, the guest binds to or undoes a flaw of the cell's own (N with 4 bonds, Si with 5 bonds), which may hold some of the charge, and may be rarer in a real film.", "At charge +2 in cell 1, the guest binds to or undoes a flaw of the cell's own (C with 5 bonds), which may hold some of the charge, and may be rarer in a real film.", "At charge +2 in cell 1, the film ends 0.73 eV lower in r²SCAN once the guest is taken out again, and that gain isn't counted.", "At charge +4 in cell 1, in r²SCAN, r²SCAN+rVV10, PBEsol, HSE06 and DD-PBE0, a hole lies in the film, or in a new bond between its anions.", "At charge +4 in cell 1, the guest binds to or undoes a flaw of the cell's own (C with 5 bonds, N with 2 bonds), which may hold some of the charge, and may be rarer in a real film."]}, "run_times": ["the guest's starting places, by geometry alone, 2 runs: 17 s each on 4 vCPUs (Intel Xeon).", "relaxations with a learned potential, and not DFT, 20 runs (133 atoms): 6 to 33 s each on one shared H100.", "relaxations at each charge, in r²SCAN at the searches' cutoff, in our DFT code, 2 runs (133 atoms): 1,281 to 5,833 s each on 8 vCPUs (AMD EPYC, Intel Xeon).", "single points in r²SCAN, then r²SCAN+rVV10, then PBEsol, with the search for lower states, in our DFT code, 10 runs (132 to 133 atoms): 62 to 214 s each on 8 vCPUs (AMD EPYC, AMD EPYC 9755).", "single points in HSE06, then DD-PBE0, with the search for lower states, in our DFT code, 2 runs (132 atoms): 12 s each on one H200.", "relaxations at each charge, in r²SCAN at the searches' cutoff, in our DFT code (133 atoms): 288 s on 4 vCPUs (AMD EPYC 9755).", "relaxations of the film with the guest taken out, in r²SCAN at the searches' cutoff, in our DFT code, 5 runs (132 atoms): 100 to 434 s each on 4 vCPUs (AMD EPYC, AMD EPYC 9755).", "single points in r²SCAN, with the search for lower states, in our DFT code, 5 runs (132 atoms): 32 to 226 s each on 8 vCPUs (AMD EPYC, AMD EPYC 9755).", "single points in HSE06, then DD-PBE0, with the search for lower states, in our DFT code, 8 runs (133 atoms): 14 to 37 s each on one H100.", "the free atom in r²SCAN, in our DFT code (1 atoms): 185 s on 8 vCPUs (AMD EPYC).", "the free atom in r²SCAN+rVV10, in our DFT code (1 atoms): 380 s on 8 vCPUs (AMD EPYC).", "the free atom in PBEsol, in our DFT code (1 atoms): 100 s on 8 vCPUs (AMD EPYC).", "the free atom in HSE06, in our DFT code (1 atoms): 107 s on 8 vCPUs (AMD EPYC).", "the free atom in DD-PBE0, in our DFT code (1 atoms): 369 s on 8 vCPUs (Intel Xeon).", "the guest's own crystal, relaxed in r²SCAN, in our DFT code (4 atoms): 27 s on 8 vCPUs (AMD EPYC).", "the guest's own crystal, relaxed in r²SCAN+rVV10, in our DFT code (4 atoms): 42 s on 8 vCPUs (AMD EPYC).", "the guest's own crystal, relaxed in PBEsol, in our DFT code (4 atoms): 17 s on 8 vCPUs (AMD EPYC)."]}